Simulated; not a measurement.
{"formula": "FeRhF", "space_group": "P2/m", "property": "Bader charges", "method": {"name": "r²SCAN, with Bader's analysis of the density", "program": "our DFT code", "known_error": "In our tests on over 100 crystals, our DFT code's and VASP's mean charges of an element differed by 0.01 e in the median, and by about 0.3 e at most, in perchlorates, where our DFT code's match a calculation with all the electrons."}, "notes": ["A Bader charge is not an oxidation state: in a salt it's usually smaller, and in an alloy it also counts how the atoms share the space.", "Our own script averages the atoms' charges, and gives any maximum of the density on a bond between two like atoms of a non-metal or metalloid to those atoms.", "Electrons between the atoms, as in an electride, count as an atom's unless the density has a maximum there.", "The remaining notes are on the crystal's structure and ground state.", "Without a U, r²SCAN can turn an insulating oxide or halide with moments into a metal.", "r²SCAN can give a metal moments that are too large, or that the real one lacks, and can choose the wrong order."], "caution": "The crystal's structure or ground state is in some doubt; see the notes after the results.", "values": {"mean_charges_e": {"Fe": 1.03, "Rh": -0.25, "F": -0.78}, "mean_basin_volumes_Å3": {"Fe": 10.0, "Rh": 16.3, "F": 10.6}}, "structure": {"cell": {"a": 4.475, "b": 2.858, "c": 5.813, "beta": 96.24}, "sites": [["Fe", "2m", 0.2605, 0, 0.7337], ["Rh", "2n", 0.2316, 0.5, 0.3771], ["F", "1a", 0, 0, 0], ["F", "1e", 0.5, 0.5, 0]], "relaxed_in": "r²SCAN", "starting_structure": "a calculated one from the Open Quantum Materials Database"}, "ground_state": {"method": "r²SCAN", "program": "our DFT code", "energy_above_hull_meV_per_atom": 408, "magnetic_order": "antiferromagnetic"}, "notes_on_the_results": {"notes": ["The remaining notes are on the crystal's structure and ground state.", "The ground state leaves out spin–orbit coupling, which is strong on Rh, and can change or remove the moments, and with them the order and any gap."]}, "run_times": {"this_property": ["Our DFT code, r²SCAN single point with Bader charges (12 atoms, 624 k-points, spin-polarised): 45 s on 16 vCPUs (AMD EPYC)."]}}